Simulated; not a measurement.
{"formula": "Ti4Sn2C", "space_group": "I4/mmm", "property": "plasma frequency and Fermi velocity", "method": {"name": "r²SCAN", "program": "The DFT code and BoltzTraP2 26.3.1", "known_error": "In our tests on 28 metals, its plasma frequencies missed the measured ones by 13% in the median and were mostly too high, most of all in the magnets Fe and FeSn, at 1.7 and 2.6 times the measured."}, "notes": ["BoltzTraP2 interpolated the bands from 387 irreducible k-points. The sums over the Fermi surface are at 300 K, without spin–orbit coupling. The plasma frequency is Drude's, unscreened. All electrons are taken to have one mean free path λ, which isn't calculated. Correlations that make electrons heavier are left out."], "structure": {"cell": {"a": 4.133, "c": 14.242}, "sites": [["Ti", "4c", 0, 0.5, 0], ["Ti", "4e", 0, 0, 0.1501], ["Sn", "4e", 0, 0, 0.3517], ["C", "2a", 0, 0, 0]], "relaxed_in": "r²SCAN", "starting_structure": "a calculated one from the Alexandria database"}, "values": {"plasma_frequency_eV": 1.96, "rms_fermi_velocity_1e5_m_per_s": 2.51, "resistivity_times_mean_free_path_1e-16_ohm_m2": 34.4, "lowest_plasma_frequency_eV": 1.39, "highest_plasma_frequency_eV": 2.19, "resistivity_times_mean_free_path_along_best_axis_1e-16_ohm_m2": 28.2, "resistivity_times_mean_free_path_along_worst_axis_1e-16_ohm_m2": 60.9}, "ground_state": {"method": "r²SCAN", "program": "dft", "energy_above_hull_meV_per_atom": 43, "magnetic_order": "none"}, "notes_on_the_results": {"notes": ["The plasma frequency is 2.19 eV in the ab plane and 1.39 along c, with a root mean square of 1.96. On their own k-mesh, these sums have 0.40 states per eV and atom at the Fermi level.", "The resistivity times λ is 28.2 × 10⁻¹⁶ Ω m² in the ab plane and 60.9 along c, with a harmonic mean of 34.4."]}, "run_times": {"this_property": ["r²SCAN single point with band energies, 2 runs (7 atoms, 400 k-points): 11 s (bands at 65 k-points) and 15 s (bands at 161 k-points) on 4 vCPUs (AMD EPYC).", "r²SCAN single point with band energies, 3 runs (7 atoms, 400 k-points): from 7 s (bands at 387 k-points) to 11 s (bands at 320 k-points) on 16 vCPUs (AMD EPYC), summing to 27 s.", "BoltzTraP2, band interpolation and Boltzmann transport, 3 runs (7 atoms): from 3 s (4 bands, 65 irreducible k-points) to 3 s (5 bands, 387 irreducible k-points) on 4 vCPUs (AMD EPYC), summing to 9 s.", "Together these used 9.5 vCPU-minutes."]}}